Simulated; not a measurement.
{"formula": "WPd5Ag2", "space_group": "I4/mmm", "property": "orbital make-up of the electronic states", "method": {"name": "r²SCAN, with Löwdin's projections of the states", "program": "our DFT code", "known_error": "In our tests on 61 crystals, our DFT code and VASP agreed within 0.05 eV on a centre and 1 point on a share nine times in ten, but another choice of orbitals often changes a share by 10 to 60% of itself, and typically moves a centre by 0.1 eV, or by 0.3 for an early metal's d and 0.7 for a metal's p."}, "notes": ["Our DFT code projects the states on free atoms' orbitals, made orthogonal by Löwdin's method, and our own script averages over energy, so counts and shares are approximate.", "A shell's centre is the mean energy of the middle 80% of its filled states, over all its element's atoms, and its marks are the means around their 10% and 90% points. Its count includes its share of the bonds, so a formally empty shell has one too.", "Energies are from the Fermi level, and states are counted down to −12 eV, or −17 for W 5d. A shell may have gaps between its marks, so its centre is a mean and needn't be a level. Weight in a distant band can pull a mark far out, and the centre too.", "Densities of states are of both spins, and are converged to about 5%, except beside narrow peaks and in dips. Those at the Fermi level are averaged over about 0.1 eV, so beside a steep edge they take in its tail.", "The rest of the states lies in shells that aren't named, such as most elements' outer s, or in no orbital, as between the atoms. Most metals' empty p shells aren't projected on, so their neighbours' counts and shares take in part of that weight.", "These states are calculated without spin–orbit coupling, which would split W 5d."], "structure": {"cell": {"a": 3.965, "c": 15.748}, "sites": [["W", "2a", 0, 0, 0], ["Pd", "2b", 0, 0, 0.5], ["Pd", "8g", 0, 0.5, 0.1166], ["Ag", "4e", 0, 0, 0.2534]], "relaxed_in": "r²SCAN", "starting_structure": "a calculated one from the Alexandria database"}, "values": {"filled_shells": {"W 5d": {"electrons_per_atom": 4.7, "centre_eV": -3.5, "lower_mark_eV": -5.7, "upper_mark_eV": -0.4}, "Pd 4d": {"electrons_per_atom": 9.3, "centre_eV": -3.29, "lower_mark_eV": -5.5, "upper_mark_eV": -1.3}, "Ag 4d": {"electrons_per_atom": 9.9, "centre_eV": -4.46, "lower_mark_eV": -5.8, "upper_mark_eV": -2.7}}, "states_at_the_fermi_level_per_eV_per_atom": 0.77, "mean_states_per_eV_per_atom_in_ranges_from_the_fermi_level": {"−1.5 to 0 eV": 0.68, "−0.3 to 0 eV": 0.48, "0 to 0.3 eV": 0.74, "0 to 1.5 eV": 0.65}, "shares_at_the_fermi_level_percent": {"W 5d": 36, "Pd 4d": 33, "Ag 4d": 4, "the rest": 28}, "states_at_the_fermi_level_per_eV_per_atom_of_its_element": {"W 5d": 2.23, "Pd 4d": 0.4, "Ag 4d": 0.11}}, "ground_state": {"method": "r²SCAN", "program": "our DFT code", "energy_above_hull_meV_per_atom": 46, "magnetic_order": "none"}, "notes_on_the_results": {"notes": ["Within 1.5 eV of the Fermi level the density of states, per eV and atom and averaged over about 0.1 eV, is highest (1.13) at the lower end of that range. Within 1.5 eV of the Fermi level it is lowest (0.32) at −0.25 eV."]}, "run_times": {"this_property": ["Our DFT code, r²SCAN single point with density of states (8 atoms, 9×9×9 k-mesh, 17×17×17 k-mesh for the density of states): 18 s on 16 vCPUs (AMD EPYC)."]}}